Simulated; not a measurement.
{"formula": "ScRh2Ir", "space_group": "Cmmm", "property": "Bader charges", "method": {"name": "r²SCAN, with Bader's analysis of the density", "program": "our DFT code", "known_error": "In our tests on over 100 crystals, our DFT code's and VASP's mean charges of an element differed by 0.01 e in the median, and by about 0.3 e at most, in perchlorates, where our DFT code's match a calculation with all the electrons."}, "notes": ["A Bader charge is not an oxidation state: in a salt it's usually smaller, and in an alloy it also counts how the atoms share the space.", "Our own script averages the atoms' charges, and gives any maximum of the density on a bond between two like atoms of a non-metal or metalloid to those atoms.", "Electrons between the atoms, as in an electride, count as an atom's unless the density has a maximum there.", "The values leave out spin–orbit coupling."], "values": {"mean_charges_e": {"Sc": 1.53, "Rh": -0.52, "Ir": -0.49}, "mean_basin_volumes_Å3": {"Sc": 9.4, "Rh": 16.3, "Ir": 17.2}}, "structure": {"cell": {"a": 5.552, "b": 7.513, "c": 2.843}, "sites": [["Sc", "2a", 0, 0, 0], ["Rh", "4f", 0.25, 0.25, 0.5], ["Ir", "2b", 0.5, 0, 0]], "relaxed_in": "r²SCAN", "starting_structure": "a calculated one from the Alexandria database"}, "ground_state": {"method": "r²SCAN", "program": "our DFT code", "energy_above_hull_meV_per_atom": 86, "magnetic_order": "none"}, "run_times": {"this_property": ["Our DFT code, r²SCAN single point with Bader charges (4 atoms, 3,456 k-points): 18 s on 4 vCPUs (AMD EPYC)."]}}